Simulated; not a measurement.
{"formula": "Zr", "space_group": "P6_3/mmc", "property": "optical response and colour of a metal", "method": {"name": "r²SCAN", "program": "dft", "known_error": "In our tests on 21 metals, its reflectance near 633 nm missed the measured one by 4 percentage points in the median, but by 19 to 28 in copper, TiN and AuAl₂, and in an earlier test by 38 in VN."}, "notes": ["The spectrum is that of independent particles, without local fields or spin–orbit coupling. The free electrons' damping isn't calculated, but taken as 0.1 eV. The transitions between bands are smeared by 0.1 eV, and their lifetimes, which would smooth peaks and dips, are left out.", "A reflectance is a flat surface's at normal incidence, and the colour is that of its mirror reflection in daylight. They and ε are means over polarisations. The film is free-standing and has that mean ε, and the sunlight is AM1.5G. The sphere is far smaller than the wavelength, and a value for a range is a mean over photon energy.", "The lowest plasmon is taken as the first energy at which ε₁ rises through zero with an ε₂ under 2, or under 5 if that zero is sharp. The strongest peak of energy loss can lie far higher."], "caution": "The crystal's structure or ground state is in some doubt; see the notes after the results.", "structure": {"cell": {"a": 3.229, "c": 15.593}, "sites": [["Zr", "2b", 0, 0, 0.25], ["Zr", "4f", "1/3", "2/3", 0.0826]], "relaxed_in": "r²SCAN", "starting_structure": "a calculated one from the Alexandria database"}, "values": {"unscreened_plasma_energy_of_free_electrons_eV": 4.75, "least_unscreened_plasma_energy_over_polarisations_eV": 4.01, "polarisation_of_plasmon_and_onset": "across c", "lowest_plasmon_eV": 7.97, "interband_onset_eV": null, "reflectance_percent": {"450 nm": 56, "550 nm": 55, "633 nm": 57, "650 nm": 58}, "permittivity_at_633_nm": {"ε1": -3.6, "ε2": 19}, "interband_ε2": {"0.5 eV": 108, "0.75 eV": 68, "1 eV": 36, "1.25 eV": 28, "1.5 eV": 25, "2 eV": 18, "3 eV": 15, "5 eV": 7.4}, "plasmonic_quality_−ε1/ε2_at_633_nm": 0.19, "colour_CIELAB": {"L*": 79, "a*": 1, "b*": 0, "C*": 1}, "sunlight_absorbed_by_an_opaque_piece_percent": 36, "daylight_through_a_10_nm_film_percent": 23, "width_of_hyperbolic_range_eV": 0.0, "absorption_of_a_small_sphere_in_water_um2_per_um3": {"400 to 700 nm": 15, "700 to 1350 nm": 4.8}, "mean_interband_ε2_from_800_to_2500_nm": 48}, "ground_state": {"method": "r²SCAN", "program": "dft", "energy_above_hull_meV_per_atom": 66, "magnetic_order": "none"}, "notes_on_the_results": {"notes": ["The free electrons' plasma energy is 4.75 eV (5.1 across c and 4.0 along c). The plasmon is given for light polarised across c, where the crystal conducts best. With the transitions between bands, the lowest plasmon lies at 7.97 eV, where that polarisation's ε₁ rises through zero and ε₂, with the free electrons' part, is 1.6. By axis, the lowest plasmons are: 7.97 eV across c and none under 8 eV along c.", "For light polarised across c, the ε₂ of the transitions between bands is already over 1 at 0.3 eV, the lowest energy that is looked at, so no onset is given. A clear window, in which it stays under 1 just above the plasmon, is looked for only where the plasmon lies under 5 eV.", "At 633 nm, depending on the polarisation, it reflects 55% across c and 62% along c, a contrast of 7 points.", "The absorption of a small sphere of it in water has no strong, clear peak between 0.5 and 5 eV, but rises to 70 μm² per μm³ by 5 eV. The sphere's plasmon needs ε₁ near −3.5 and a small ε₂.", "The remaining notes are on the crystal's structure and ground state.", "The crystal's relaxation began in space group Cmcm with 6 atoms in the primitive cell, and ended within 0.03 Å of the higher symmetry of space group P6_3/mmc.", "Started from a learned potential's guess instead, DFT relaxes the crystal into another form, with space group P6_3/mmc and 23.49 Å³ per atom, which is 53 meV per atom lower.", "Another structure of this formula, a measured one (COD 9008523) in space group P6_3/mmc too but with its atoms arranged differently, lies 53 meV per atom below the crystal."]}, "run_times": {"this_property": ["r²SCAN single point with independent-particle optics (6 atoms, 432 k-points, 216-point k-mesh for the optics, 109 bands, k·p interpolation between the k-points): 1.9 min on 4 vCPUs (Intel Xeon)."]}}